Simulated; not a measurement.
{"material": "amorphous ZrO₂", "defect": "Ta in place of Zr", "method": "These results are calculated by density functional theory, in the hybrid HSE06 unless a key names another functional. The film is modelled by 6 periodic cells, with no surface, which were chosen from 12 for a low energy and a wide gap. First the learned potential PET-MAD-S 1.6 quenched them from the melt at about 70 K/ps, with springs to keep hot anions from pairing. r²SCAN then aged each by keeping whichever of over 100 local disturbances lowered it, and r²SCAN+rVV10 relaxed it to zero stress. Plain r²SCAN then relaxed its atoms once more. Each site is a random Zr atom of a cell. The film only relaxes about the defect, and isn't melted or annealed with it, so an impurity that was there during growth may be bonded otherwise. Our plane-wave PAW DFT code relaxed each charge at fixed volume and spin, first in r²SCAN (500 eV) from distorted starts and from the neighbouring charges' structures, and then in HSE06 (450 eV) from the best of those, at Γ. Spin–orbit coupling and zero-point motion are left out. Charged cells have Kumagai and Oba's correction, and vertical levels that of Gake et al., both in our own code, with the film's dielectric constants from perturbation theory in r²SCAN, at Γ in one to three of its cells.", "known_error": "In our tests, mostly on vacancies, H and main-group guests in oxides and nitrides, a site's thermodynamic level in HSE06 moved by 0.05 eV in VASP at the same structures (root mean square), by 0.2 in a cell four times as large, and by 0.2 with 60% more starts, which moved a mean of six sites by 0.1. Most hardly moved, and a few by 1 eV or more. Those starts moved HSE06's vertical levels by 0.4 eV, and formation energies in both HSE06 and r²SCAN by 0.2, apart from two sites in Si₃N₄. Where we compared them, HSE06's gaps of such cells lay from about 1.5 eV under measured ones (SiO₂ and AlN) to about 1 over (Nb₂O₅), so whether a level near an edge is in a real film's gap isn't settled.", "check_against_measurements": "In HSE06, eleven vertical levels in amorphous oxides were 0.9 eV from measured absorption, photoemission and detrapping energies (root mean square), which misses our bar of 0.6, though an absorption also has the attraction that these leave out. The error in a change was 1.2 eV, against 2.1 for predicting none. HSE06's thermodynamic levels in two silicate glasses failed against redox potentials in melts: under 80% of pairs were in order, and changes were worse than predicting none. A melt compensates each charge and these cells don't, and the errors follow the defect's charge, by about 1 eV for each unit.", "definitions": "A level is the Fermi level at which two relaxed charges are equal in energy, whatever barrier lies between them. A vertical level keeps the atoms of its first charge, and has no attraction between electron and hole. Each method's edges are its own highest filled and lowest empty levels of the same cell with nothing added. They can be tail states, and they and the film's own traps can lie on the miscoordinated atoms that a fast quench leaves. U is the level at which a charge gains an electron less that at which it loses one. It is given only at sites where every carrier is on or beside the defect, and the spin on the Ta changes in both steps with no bond between anions made or broken, so its mean needn't be the difference of the mean levels. A carrier counts as spread if under about half of it lies in a sphere of 15 atoms' volume. So small a cell can't hold a shallow, hydrogen-like state. A state with no unpaired electron is spin-restricted. Each method has its own state of each charge, which is the lowest that it found, except that one with a spread carrier has to be 0.7 eV lower to count, and one with a carrier trapped elsewhere 0.5 eV. Charges that weren't tried can be lower, as the film itself can trap further carriers. A bond is any contact within 0.45 Å of the covalent radii's sum that no third atom bridges at over 80°. Formation energies have the Fermi level at the method's own valence edge, and exchange atoms with bcc Ta and ω-Zr. They leave out what the glass itself gained, where undoing the defect shows a gain. If the Ta held all the change, its formal valence would be the charge plus 4.", "charges_tried": ["+1", "0", "−1"], "sites": 6, "levels": [{"charges": "+1/0", "above_valence_edge_in_hse06_ev": {"mean": 4.41, "standard_deviation": 0.14, "sites": 6}, "below_conduction_edge_in_hse06_ev": {"mean": 0.8, "standard_deviation": 0.22, "sites": 6}, "above_valence_edge_by_site_in_hse06_ev": [4.38, 4.52, 4.24, 4.62, 4.31, 4.38], "above_valence_edge_in_r2scan_ev": {"mean": 3.56, "standard_deviation": 0.11, "sites": 6}}, {"charges": "0/−1", "above_valence_edge_in_hse06_ev": {"mean": 4.58, "standard_deviation": 0.15, "sites": 6}, "below_conduction_edge_in_hse06_ev": {"mean": 0.62, "standard_deviation": 0.12, "sites": 6}, "above_valence_edge_by_site_in_hse06_ev": [4.63, 4.52, 4.61, 4.31, 4.71, 4.71], "above_valence_edge_where_all_carriers_are_on_or_beside_the_defect_in_hse06_ev": {"mean": 4.64, "standard_deviation": 0.08, "sites": 5}, "above_valence_edge_in_r2scan_ev": {"mean": 3.81, "standard_deviation": 0.04, "sites": 6}, "notes_on_hse06": ["At 1 of the 6 sites a carrier lies mainly on the film's atoms beyond the defect's first neighbours at charge −1, in a trap that the film has anyway or that the defect made."]}, {"charges": "+1/−1", "above_valence_edge_in_hse06_ev": {"mean": 4.5, "standard_deviation": 0.04, "sites": 6}, "below_conduction_edge_in_hse06_ev": {"mean": 0.71, "standard_deviation": 0.11, "sites": 6}, "above_valence_edge_by_site_in_hse06_ev": [4.5, 4.52, 4.43, 4.47, 4.51, 4.55], "above_valence_edge_where_all_carriers_are_on_or_beside_the_defect_in_hse06_ev": {"mean": 4.5, "standard_deviation": 0.05, "sites": 5}, "above_valence_edge_in_r2scan_ev": {"mean": 3.69, "standard_deviation": 0.05, "sites": 6}, "notes_on_hse06": ["At 1 of the 6 sites a carrier lies mainly on the film's atoms beyond the defect's first neighbours at charge −1, in a trap that the film has anyway or that the defect made."]}], "vertical_levels": [{"from_charge": "+1", "to_charge": "0", "above_valence_edge_in_hse06_ev": {"mean": 5.14, "standard_deviation": 0.06, "sites": 4}, "below_conduction_edge_in_hse06_ev": {"mean": 0.09, "standard_deviation": 0.07, "sites": 4}, "above_valence_edge_by_site_in_hse06_ev": [5.15, null, 5.1, null, 5.09, 5.22], "notes_on_hse06": ["At 2 of the 6 sites there is no value, as a carrier lay away from the defect, the orbital nearest the gap wasn't the defect's, the changed state wasn't found on it, or a calculation failed. The mean leaves such sites out."]}, {"from_charge": "0", "to_charge": "+1", "above_valence_edge_in_hse06_ev": {"mean": 3.41, "standard_deviation": 0.28, "sites": 6}, "below_conduction_edge_in_hse06_ev": {"mean": 1.8, "standard_deviation": 0.38, "sites": 6}, "above_valence_edge_by_site_in_hse06_ev": [3.38, 3.47, 3.24, 3.93, 3.25, 3.17]}, {"from_charge": "−1", "to_charge": "0", "above_valence_edge_in_hse06_ev": {"mean": 3.67, "standard_deviation": 0.11, "sites": 5}, "below_conduction_edge_in_hse06_ev": {"mean": 1.59, "standard_deviation": 0.15, "sites": 5}, "above_valence_edge_by_site_in_hse06_ev": [3.77, 3.54, 3.68, null, 3.79, 3.57], "notes_on_hse06": ["At 1 of the 6 sites there is no value, as a carrier lay away from the defect, the orbital nearest the gap wasn't the defect's, the changed state wasn't found on it, or a calculation failed. The mean leaves such sites out."]}], "u_by_charge_in_hse06_ev": {"0": {"mean": 0.28, "standard_deviation": 0.16, "sites": 5}}, "states_in_hse06": [{"charge": "+1", "sites_where_it_is_the_lowest_of_the_charges_tried_somewhere_in_the_gap": 6, "sites_by_unpaired_electrons": {"0": 6}, "bonds_of_the_added_Ta": {"O": {"mean_number": 6.8, "mean_length_angstrom": 2.06}}, "formation_energy_in_r2scan_ev": {"mean": -0.7, "standard_deviation": 0.25, "sites": 6}}, {"charge": "0", "sites_by_where_its_carriers_lie": {"on or beside the defect": 6}, "sites_where_it_is_the_lowest_of_the_charges_tried_somewhere_in_the_gap": 5, "sites_by_unpaired_electrons": {"1": 6}, "sites_by_element_with_most_spin": {"Ta": 6}, "spin_on_the_added_Ta_where_the_state_has_unpaired_electrons": {"mean": 0.57, "standard_deviation": 0.08, "sites": 6}, "bonds_of_the_added_Ta": {"O": {"mean_number": 6.7, "mean_length_angstrom": 2.1}}, "formation_energy_in_r2scan_ev": {"mean": 2.86, "standard_deviation": 0.36, "sites": 6}}, {"charge": "−1", "sites_by_where_its_carriers_lie": {"on or beside the defect": 5, "some trapped elsewhere in the film": 1}, "sites_where_it_is_the_lowest_of_the_charges_tried_somewhere_in_the_gap": 6, "sites_by_unpaired_electrons": {"0": 5, "2": 1}, "sites_by_element_with_most_spin": {"Zr": 1}, "the_guests_spin_and_bonds_are_of": "the 5 of these sites with no carrier elsewhere", "bonds_of_the_added_Ta": {"O": {"mean_number": 6.4, "mean_length_angstrom": 2.11}}, "formation_energy_in_r2scan_ev": {"mean": 6.68, "standard_deviation": 0.34, "sites": 6}}], "film": {"cells": 6, "atoms_in_a_cell": {"O": 72, "Zr": 36}, "atoms_of_all_its_cells_by_number_of_bonds_in_r2scan": {"O": {"2": 12, "3": 262, "4": 156, "5": 2}, "Zr": {"5": 6, "6": 79, "7": 109, "8": 21, "9": 1}}, "density_in_r2scan_rvv10_g_per_cm3": 5.51, "static_dielectric_constant_in_r2scan": 21.55, "electronic_dielectric_constant_in_r2scan": 4.72, "gap_in_hse06_ev": 5.21, "gap_in_r2scan_ev": 4.05, "cells_found_to_trap_one_hole_stably_with_nothing_added_in_hse06": "6 of 6", "level_of_that_hole_above_valence_edge_in_hse06_ev": {"mean": 0.97, "standard_deviation": 0.06, "sites": 6}, "cells_found_to_trap_one_electron_stably_with_nothing_added_in_hse06": "6 of 6", "level_of_that_electron_above_valence_edge_in_hse06_ev": {"mean": 4.61, "standard_deviation": 0.12, "sites": 6}}, "run_times": ["a batch of r²SCAN relaxations in our DFT code, 62 runs (108 atoms): 10 to 456 s each on 16 vCPUs (AMD EPYC).", "a batch of HSE06 relaxations in our DFT code, 32 runs (108 atoms): 36 to 627 s each on 16 vCPUs (AMD EPYC).", "a batch of HSE06 single points in our DFT code, 6 runs (108 atoms): 36 to 198 s each on 16 vCPUs (AMD EPYC)."]}